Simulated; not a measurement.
{"formula": "Ag2InGaTe4", "space_group": "I-4", "property": "quasiparticle band gap", "method": {"name": "G₀W₀ from r²SCAN with the DFT code's correction for the incomplete basis, without phonons or spin–orbit coupling, but for the values that name the coupling", "program": "The DFT code, with the basis correction from", "known_error": "In our tests on 29 compounds of Ag, G₀W₀ from r²SCAN with the basis correction and the self-energy's diagonal alone missed 16 measured band gaps by 0.2 eV on average (by 7% in the median) and by 0.4 at worst, and was too wide in 4 and too narrow in 12. It lay from 0.27 eV below to 0.70 eV above the 13 measured optical gaps, which excitons can lower, and differed from them by 9% in the median. Spin–orbit coupling was included in those tests."}, "notes": ["For the gap with spin–orbit coupling, each band edge is moved as the coupling moves it in r²SCAN."], "values": {"band_gap_eV": 1.27, "gap_type": "direct", "valence_top_at": "Γ", "conduction_bottom_at": "Γ", "least_direct_gap_eV": 1.27, "numerical_error_eV": 0.25, "quasiparticle_weight_at_valence_top": 0.75, "quasiparticle_weight_at_conduction_bottom": 0.77, "gap_between_the_same_states_in_r²SCAN_eV": 0.71, "gap_between_the_same_states_with_bare_exchange_eV": 6.1, "band_gap_with_spin_orbit_eV": 1.09, "least_direct_gap_with_spin_orbit_eV": 1.09}, "measured": ["Measured on AgGa0.5In0.5Te2 (alloy, I-42d): band gap 1.16 eV (film, 295 K, optical absorption edge).", "Measured on AgGa0.5In0.5Te2 (alloy, I-42d): band gap 1.12 eV (film, 295 K, optical absorption edge).", "Measured on AgGa0.5In0.5Te2 (alloy, I-42d): band gap 1.14 eV (film, optical absorption)."], "structure": {"cell": {"a": 6.398, "c": 12.418}, "sites": [["Ag", "2a", 0, 0, 0], ["Ag", "2c", 0, 0.5, 0.25], ["In", "2b", 0, 0, 0.5], ["Ga", "2d", 0, 0.5, 0.75], ["Te", "8g", 0.2373, 0.2573, 0.8697]], "relaxed_in": "r²SCAN+rVV10", "starting_structure": "a calculated one from the Materials Project"}, "ground_state": {"method": "r²SCAN+rVV10", "program": "dft", "energy_above_hull_meV_per_atom": 2, "band_gap_eV": 0.69, "band_gap_with_spin_orbit_eV": 0.5, "magnetic_order": "none"}, "notes_on_the_results": {"notes": ["G₀W₀ starts from r²SCAN without rVV10, whose gap on this structure is 0.71 eV.", "On 64 k-points, with the screening and the empty bands cut off at 100 eV, G₀W₀'s gap is an unconverged 1.09 eV between the final edge states. Extrapolating the mesh, from 32 and 64 points, changes that by +0.05 eV. The DFT code's own correction for the incomplete basis, taken from two further runs on that finer mesh, one without it and one with it and with the program's own choice of bands and screening cutoff, changes it by +0.13 eV. The numerical error is about ±0.25 eV, mostly from the basis. The basis's share of that error isn't measured for this crystal, but is taken as 40% of the correction, and at least 0.25 eV.", "The compact d levels of Ag converge very slowly with the basis in GW, so where they form a band edge, the gap rests on the DFT code's correction for that basis, and may be off by a few tenths of an eV.", "As is usual, this G₀W₀ takes only the self-energy's diagonal, and linearises the quasiparticle equation. The weights Z are from the runs without the basis correction.", "The DFT code gives the quasiparticle levels and their correction for the basis, and our own scripts extrapolate them in k-points and interpolate them onto a denser mesh of k-points."]}, "run_times": {"this_property": ["G₀W₀@r²SCAN quasiparticle energies with their ground state, 2 runs (8 atoms, 641 bands, 100 eV screening cutoff): 16 s (32 k-points) and 78 s (4×4×4 k-mesh) on 16 vCPUs (AMD EPYC).", "r²SCAN+rVV10 single point with band energies, 2 runs (8 atoms, 5×5×5 k-mesh): 14 s (bands at 9 k-points) and 14 s (bands at 1 k-point) on 4 vCPUs (Intel Xeon 6975P-C).", "G₀W₀@r²SCAN quasiparticle energies without the basis correction, with their ground state (8 atoms, 4×4×4 k-mesh, 641 bands, 100 eV screening cutoff): 1.8 min on 4 vCPUs (Intel Xeon).", "G₀W₀@r²SCAN quasiparticle energies with the basis correction, with their ground state (8 atoms, 4×4×4 k-mesh, 390 bands, 100 eV screening cutoff): 2.3 min on 4 vCPUs (Intel Xeon).", "r²SCAN single point, 2 runs (8 atoms): 10 s (36 k-points) and 18 s (144 k-points) on 4 vCPUs (AMD EPYC).", "r²SCAN single point with band energies, 3 runs (8 atoms, 5×5×5 k-mesh): from 13 s (bands at 3 k-points) to 27 s (bands at 80 k-points) on 4 vCPUs, summing to 57 s.", "r²SCAN+SOC single point with band energies (8 atoms, 75 k-points, with a search for the band edges over many further k-points): 21 s on 16 vCPUs (AMD EPYC).", "Together these used 55 vCPU-minutes."]}}